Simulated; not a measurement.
{"formula": "CeY3(BO3)4", "space_group": "R32", "property": "band gap", "method": {"name": "HSE06, without phonons or spin–orbit coupling", "program": "dft", "known_error": "We have no test on such magnets, and in our tests on 44 magnetic insulators of 3d metals HSE06 missed the measured gap by 0.7 eV on average."}, "notes": ["The least direct gap is taken within one spin.", "Coordinates of k are in the reciprocal axes of the conventional cell.", "The remaining notes are on the crystal's structure and ground state.", "r²SCAN+U can choose the wrong magnetic order, or give one to a crystal that really has none."], "caution": "The crystal's structure or ground state is in some doubt; see the notes after the results.", "structure": {"cell": {"a": 10.126, "c": 8.53}, "sites": [["Ce", "3a", 0, 0, 0], ["Y", "9d", 0.5371, 0, 0], ["B", "3b", 0, 0, 0.5], ["B", "9e", 0.4614, 0, 0.5], ["O", "9e", 0.5967, 0, 0.5], ["O", "9e", 0.8644, 0, 0.5], ["O", "18f", 0.006, 0.2011, 0.1719]], "relaxed_in": "r²SCAN+U (U = 1 eV on Ce)", "starting_structure": "a calculated one from the Alexandria database"}, "values": {"band_gap_eV": 4.77, "gap_type": "indirect, but nearly direct", "valence_top_at": "zone-boundary point k = (0.5, 0.5, 0)", "conduction_bottom_at": "Γ", "least_direct_gap_eV": 4.78, "least_direct_gap_at": "Γ", "sizes_of_the_largest_moments_within_atomic_spheres_μB": {"Ce": 0.96}}, "ground_state": {"method": "r²SCAN+U", "program": "dft", "energy_above_hull_meV_per_atom": 48, "band_gap_eV": 2.02, "magnetic_order": "ferromagnetic", "kind_of_order_is_decided_in_this_method": false}, "notes_on_the_results": {"notes": ["Both edges belong to the majority spin.", "The remaining notes are on the crystal's structure and ground state.", "The magnetic order is undecided, since the lowest states are too close to rank with confidence."]}, "run_times": {"this_property": ["HSE06 single point with band energies (20 atoms, 28 k-points, bands at 2 k-points, spin-polarised): 2.3 min on 16 vCPUs (Intel Xeon)."]}}